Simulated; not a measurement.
{"formula": "NaLiUSe3", "space_group": "C2/m", "property": "relaxed structure and formation energy", "method": {"name": "r²SCAN", "program": "dft", "known_error": "On compounds of Pa to Cm in our tests, with or without rVV10, it missed over 50 measured formation enthalpies by 0.07 to 0.08 eV per atom and 147 volumes by 2.2% on average. Its competing phases and elements may have used any of our builds. Put on one zero, their energies agreed within 0.13 meV per atom in nine of ten, but about one magnetic run in fifty ended in another state."}, "notes": ["A learned potential took the relaxation's first steps, and DFT finished it. No distortion of lower symmetry was looked for, except any that an order of spins or orbitals brings, so the crystal may be unstable against one.", "The values with spin–orbit coupling rest on a further run, with no atom moved and the spins started along c. All the others leave it out. With Pa to Cm we haven't tested the coupling's effect on the formation energy against measurement, and it can differ much between functionals and between programs.", "The hull is built from a list of measured and predicted phases of these elements, in the same method. Most of those were relaxed by a learned potential and then loosely by DFT, which in a few left the potential's cell as it was.", "In our tests the cohesive energies of Th to Cm missed by up to 1 eV per atom.", "A label such as Li1 counts that element's sites, in the structure's order.", "The formation energy is relative to bcc Na, bcc Li, α-U and trigonal Se.", "Our list of phases has no other structure of this formula, so none was compared.", "A partly filled 5f shell has several states in r²SCAN, and a calculation can end in one that is up to 0.1 eV per atom above the lowest, with another gap and another ranking of the magnetic orders.", "The moments on uranium are the spins alone, without the orbital moment, which opposes the spin and is usually as large or larger. The real moments on uranium, and their order, may be quite different, or they may vanish.", "Uranium has no stable isotope, so this crystal is radioactive.", "r²SCAN can give a metal moments that are too large, or that the real one lacks, and can choose the wrong order."], "caution": "Some of these results are doubtful; see the notes after them.", "values": {"formation_energy_eV_per_atom": -1.544, "energy_above_hull_meV_per_atom": 6, "cohesive_energy_eV_per_atom": 4.16, "band_gap_eV": 0.0, "states_at_fermi_level_per_eV_per_atom": 0.14, "unenhanced_sommerfeld_coefficient_mJ_per_K2_per_mol_of_atoms": 0.33, "density_g_per_cm3": 5.64, "volume_Å3_per_atom": 24.77, "magnetic_order": "ferromagnetic", "kind_of_order_is_decided_in_this_method": false, "net_moment_μB_per_formula_unit": 2.0, "formation_energy_with_spin_orbit_eV_per_atom": -1.547, "band_gap_with_spin_orbit_eV": 0.0, "states_at_fermi_level_with_spin_orbit_per_eV_per_atom": 0.15, "dimensions_of_bonding": 3, "is_polar": false, "nearest_neighbours_Å": {"Li–Se": 2.78, "U–Se": 2.82, "Na–Se": 2.99}, "neighbours": {"Na": "6 Se (2 at 2.99, 2 at 3.00 and 2 at 3.01 Å) [NaSe₆ octahedron, angles 86 to 96°]", "Li1": "6 Se (2 at 2.78 and 4 at 2.98 Å) [LiSe₆ octahedron, angles 87 to 93°]", "Li2": "6 Se (4 at 2.86 and 2 at 3.06 Å) [LiSe₆ octahedron, angles 86 to 94°]", "U": "6 Se (2 at 2.82 and 4 at 2.84 Å) [USe₆ octahedron, angles 86 to 94°]", "Se1": "2 Li at 2.78 and 3.06 Å, 2 U at 2.84 Å and 2 Na at 2.99 Å", "Se2": "2 U at 2.82 and 2.84 Å, 2 Li at 2.86 and 2.98 Å and 2 Na at 3.00 and 3.01 Å"}, "lowest_mixture_of_other_formulas": [{"formula": "Li2USe3", "space_group": "C2/m", "share_of_atoms": 0.5, "formation_energy_eV_per_atom": -1.53, "structure_is_by_analogy": true}, {"formula": "Na2USe3", "space_group": "C2/m", "share_of_atoms": 0.5, "formation_energy_eV_per_atom": -1.569, "structure_is_by_analogy": true}], "energy_above_that_mixture_meV_per_atom": 6}, "structure": {"cell": {"a": 7.198, "b": 12.298, "c": 7.112, "beta": 109.17}, "sites": [["Na", "4g", 0, 0.3368, 0], ["Li", "2a", 0, 0, 0], ["Li", "2d", 0, 0.5, 0.5], ["U", "4h", 0, 0.1683, 0.5], ["Se", "4i", 0.2219, 0, 0.7459], ["Se", "8j", 0.2481, 0.3328, 0.7317]], "relaxed_in": "r²SCAN", "before_relaxation": {"source": "a calculated one, made by putting other elements into a structure from the Materials Project or the Crystallography Open Database and relaxing it with the learned potential PET-OMat", "space_group": "C2/m", "cell": {"a": 7.205, "b": 12.204, "c": 7.165, "beta": 109.11}, "sites": [["Na", "4g", 0, 0.3361, 0], ["Li", "2a", 0, 0, 0], ["Li", "2d", 0, 0.5, 0.5], ["U", "4h", 0, 0.1687, 0.5], ["Se", "4i", 0.2208, 0, 0.7441], ["Se", "8j", 0.2469, 0.3343, 0.7295]]}}, "notes_on_the_results": {"notes": ["The states at the Fermi level are averaged over about 0.1 eV. Its bands overlap so little that this average may be what gives it most of them, so they and the Sommerfeld coefficient are only rough.", "Through its 6 Se, Na shares edges with 3 Na, 5 Li and 4 U, and corners with 2 Li and 4 U. Through its 6 Se, Li1 shares edges with 6 Na, 2 Li and 4 U, and corners with 2 Li (Li–Se–Li 175°) and 4 U. Through its 6 Se, Li2 shares edges with 4 Na, 2 Li and 6 U, and corners with 4 Na and 2 Li (Li–Se–Li 175°). Through its 6 Se, U shares edges with 4 Na, 5 Li and 3 U, and corners with 4 Na and 2 Li.", "The magnetic order is undecided, since the lowest states are too close to rank with confidence.", "It has no gap, as the valence and conduction bands overlap, by at least 0.03 eV. r²SCAN puts the filled 5f levels of uranium too high and the empty ones too low, which can close a gap, and then makes its magnetic order unreliable.", "With spin–orbit coupling any gap is at most 0.03 eV.", "Its bands, in r²SCAN, touch or overlap only slightly, and that functional can close a real gap."]}, "run_times": {"relaxation_and_ground_state": ["The learned potential PET-OMat, first guess at the structure, which DFT may not use (12 atoms): 9 s on 4 vCPUs (AMD EPYC).", "r²SCAN single point (12 atoms, 32 k-points, spin-polarised): 33 s on 4 vCPUs (Intel Xeon).", "r²SCAN single point, 20 runs: from 12 s (12 atoms, 180 k-points, light settings) to 3.5 min (48 atoms, 60 k-points, spin-polarised, light settings) on 16 vCPUs, summing to 18 min.", "r²SCAN relaxation (12 atoms, 135 k-points, spin-polarised, 6 steps): 6.1 min on 16 vCPUs (Intel Xeon).", "r²SCAN single point with band energies, 3 runs (12 atoms, 288 k-points, spin-polarised): from 32 s (bands at 241 k-points) to 67 s (bands at 83 k-points) on 16 vCPUs, summing to 2.8 min.", "r²SCAN single point with density of states (12 atoms, 4×4×4 k-mesh, 8×8×8 k-mesh for the density of states, spin-polarised): 43 s on 16 vCPUs (Intel Xeon).", "r²SCAN+SOC single point with density of states (12 atoms, 4×4×4 k-mesh, 8×8×8 k-mesh for the density of states): 3.4 min on 16 vCPUs (AMD EPYC).", "r²SCAN+SOC single point with band energies (12 atoms, 4×4×4 k-mesh, bands at 19 k-points): 23 s on 16 vCPUs (AMD EPYC).", "Together these used 8.4 vCPU-hours."]}}